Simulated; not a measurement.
{"formula": "C7H4Cl2N4", "space_group": "P2_1/c", "property": "spin–orbit splittings at the band edges", "method": {"name": "r²SCAN with spin–orbit coupling", "program": "dft", "known_error": "In our tests on 11 semiconductors with no atom heavier than tellurium, r²SCAN's split-off energies were typically 5% under the measured ones (in Carrier and Wei, arXiv:cond-mat/0403409), while its gaps are usually too narrow, and its spin splittings have had only one test against measurement (Sakano et al., arXiv:1205.3005)."}, "notes": ["The bands, and so the gap, were made self-consistent with spin–orbit coupling, with no atom moved.", "The crystal has an inversion, which with time reversal keeps every level twofold, so no band's spins are split.", "Coordinates of k are in the reciprocal axes of the conventional cell.", "The remaining notes are on the crystal's structure and ground state.", "In a crystal of molecules, the gap in r²SCAN+rVV10 was typically 35 to 45% narrower than by G₀W₀ in our tests."], "structure": {"cell": {"a": 3.661, "b": 8.917, "c": 24.761, "beta": 91.26}, "sites": [["C", "4e", 0.0073, 0.1618, 0.4177], ["C", "4e", 0.0796, 0.0405, 0.8856], ["C", "4e", 0.0735, 0.643, 0.6505], ["C", "4e", 0.1058, 0.7093, 0.1335], ["C", "4e", 0.1515, 0.2307, 0.9527], ["C", "4e", 0.1885, 0.0814, 0.9376], ["C", "4e", 0.2947, 0.609, 0.2245], ["H", "4e", -0.0147, 0.0457, 0.4297], ["H", "4e", 0.1739, 0.6059, 0.6897], ["H", "4e", 0.2048, 0.6995, 0.2498], ["H", "4e", 0.3041, -0.0014, 0.9649], ["N", "4e", 0.2582, 0.6032, 0.1702], ["N", "4e", 0.4043, 0.0274, 0.6532], ["N", "4e", 0.4583, 0.0144, 0.7411], ["N", "4e", 0.5226, 0.0955, 0.696], ["Cl", "4e", 0.1442, 0.641, 0.3644], ["Cl", "4e", 0.2994, 0.2163, 0.5167]], "relaxed_in": "r²SCAN+rVV10", "starting_structure": "a measured one from the Crystallography Open Database"}, "values": {"r²SCAN_gap_without_the_coupling_eV": 3.23, "r²SCAN_gap_with_the_coupling_eV": 3.23, "valence_top_at": "Γ", "conduction_bottom_at": "zone-boundary point k = (0.5, 0, 0)", "valence_spin_splitting_meV": 0, "valence_spin_splitting_coefficient_α_eV_Å": 0, "conduction_spin_splitting_meV": 0, "conduction_spin_splitting_coefficient_α_eV_Å": 0}, "ground_state": {"method": "r²SCAN+rVV10", "program": "dft", "energy_above_hull_meV_per_atom": 359, "magnetic_order": "none"}, "notes_on_the_results": {"notes": ["Without the coupling, neither edge is a threefold level that lies clear of the other bands, so no split-off energy is given.", "The remaining notes are on the crystal's structure and ground state.", "Its volume ends 6% smaller than in the measured structure from which it began. The calculation leaves out thermal and zero-point expansion."]}, "run_times": {"this_property": ["r²SCAN single point, 2 runs (68 atoms): 7 s (21 k-points) and 29 s (48 k-points) on 16 vCPUs.", "r²SCAN single point with band energies, 2 runs (68 atoms, 21 k-points): 24 s (bands at 26 k-points) and 2.2 min (bands at 46 k-points) on 16 vCPUs (Intel Xeon).", "r²SCAN+SOC single point with band energies (68 atoms, 21 k-points, with a search for the band edges over many further k-points): 43 s on 16 vCPUs (Intel Xeon).", "Together these used 63 vCPU-minutes."]}}